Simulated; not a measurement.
{"series": "Guests making the same hops into vacancies of amorphous Ta₄N₅, in which only the guest changes", "guest": "Nb", "host": "amorphous Ta₄N₅", "what": "One Nb atom on a site of Ta, hopping into a vacancy of that site's element beside it. A real glass needn't diffuse by vacancies, which can close up, above all when it's warm.", "method": "Plane-wave PAW DFT in our DFT code, in neutral cells at the host's own lattice, with a Gaussian smearing of 0.1 eV and no vibrational terms. r²SCAN relaxed the atoms to about 0.025 eV/Å, and ran climbing-image elastic bands to 0.06, at the one k-point (¼, ¼, ¼) and without the program's default test that a top has only one unstable direction. Its energies are single points with a search for lower electronic states, on a shifted 2×2×2 mesh, with a smooth cutoff centred on 510 eV, and are extrapolated to no smearing. PBEsol and RPBE have the same structures, scaled to the host's volume in that functional, with no relaxation or search of their own, so a very low barrier can come out negative. They start from r²SCAN's state, or for a foreign guest from V to Ni afresh, with a moment on it.", "search": "The learned potential PET-MAD-S 1.6 tried 24 random vacancies, each with up to three of its nearest like atoms. 24 stayed open at both ends of a hop with a barrier, and each took its easiest such hop. r²SCAN ran 12 of them for the host's own atom, and these are among those that it confirmed. So they aren't a fair sample of all its sites, and probably favour that atom over a guest. A guest starts from that atom's band. The potential also relaxed three bowed paths for it, and r²SCAN ran the lowest that went another way, if that was about as low. Other neighbours' hops, and the vacancy's way back round the guest, weren't tried.", "definitions": "The substitution energy is that of exchanging a host atom for the guest, with both elements as reservoirs. It and the binding count from any lower state to which the host relaxed once its atom was put back (host_settled_by_eV). A vacancy's formation energy is against its own element too. The binding is positive where the guest makes the vacancy cheaper to form. The barrier is the path's top over its start. The activation over the host's own atom is the guest's barrier, less that atom's on the same hop and less the binding. An element's reference is its crystal, relaxed in each functional: body-centred cubic Nb; body-centred cubic Ta. A rate is (kT/h) exp(−barrier/kT), with that prefactor assumed, for a guest that is already at the start. It ignores the hop back, and so is no rate of diffusion. Neighbours lie within 0.45 Å of the sum of the two covalent radii. Charges and volumes are Bader's, and are null where the program warned of unstable basins at or beside the guest, and for Be, whose charges proved erratic. Moments are Hirshfeld's, and in a host that is otherwise no magnet a small one on the cell alone may be an artefact. atoms_near lists those within 3.6 Å of the guest, by their x, y and z from it in Å. band is at the one k-point, and gives each image's distance of the guest from its start in Å, and its energy in eV. Of the other bands, an unfinished one was usually stopped as too high, so its top is no saddle, and one to no well ends under 0.05 eV below its top. band's_warnings are the program's own codes. estimated_change_at_a_relaxed_volume_eV comes from the pressures and the bulk modulus, and isn't included in any value.", "lab_check": "This sort of host hasn't been checked. In metallic glasses, changes between guests in the main method's mean activation over the host's own atom missed those in measured activation energies of diffusion by 105% of their size.", "known_errors": "Sites differ, and one guest's barriers in one host scatter by a median 60% of their mean. A missed path leaves a barrier too high. Twice as many bowed paths from another seed moved 48 barriers by a mean of 0.000 eV (0.0% of their mean size). Going from the one k-point to the mesh moved 1309 barriers of voids and vacancies by a mean of 0.05 eV (5% of their mean size), and a 3×3×3 mesh then moved 16 voids' barriers by a mean of 0.02 eV (1% of their mean size). VASP's r²SCAN, on the same structures, differed from 23 barriers by a mean of 0.005 eV (0.5% of their mean size). The test of a top's order left 13 voids' barriers unchanged, 12 of them in metallic glasses. Three more, in trial cells of nitrides, gave no comparison, as the repeat found a lower start. No larger cell was tried.", "the_host": {"cells": "3 periodic cells with no surface, chosen from four or five for a low energy and no strong Bragg peak, though so small a cell can be partly ordered or demixed. Learned potentials quenched them from the melt (NEP89, under 1 GPa, at about 600 K/ps), with springs to keep hot anions from pairing. The learned PET-MAD-S 1.6 annealed each briefly and kept whichever of 330 or more local disturbances, swaps of unlike atoms among them, lowered it, and r²SCAN relaxed it to about zero stress. Such a glass can still settle further, and a deposited film can be more porous, less pure or crystalline.", "atoms_in_a_cell": {"N": 65, "Ta": 52}, "in_r²SCAN_without_spin": {"density_g_cm3": 12.26, "one_cell's_rough_bulk_modulus_GPa": 240, "states_at_the_Fermi_level_per_eV_and_atom": 0.22, "mean_Bader_charges_e": {"N": -1.66, "Ta": 2.08}}}, "over_the_hops": {"on_Ta_sites": {"substitution_energy_eV": {"count": 4, "mean": {"r²SCAN": -0.04, "PBEsol": -0.01, "RPBE": -0.03}, "r²SCAN's_range": [-0.24, 0.12], "r²SCAN's_standard_error": 0.09, "methods'_agreement_beyond_0.05_eV": {"on_each_member's_sign": {"agree": 4, "disagree": 0}, "on_each_pair's_order": {"agree": 4, "disagree": 0, "too_close_to_tell": 2}}}, "binding_to_the_vacancy_eV": {"count": 4, "mean": {"r²SCAN": -0.13, "PBEsol": -0.12, "RPBE": -0.12}, "r²SCAN's_range": [-0.17, -0.08], "r²SCAN's_standard_error": 0.02, "methods'_agreement_beyond_0.05_eV": {"on_each_member's_sign": {"agree": 4, "disagree": 0}, "on_each_pair's_order": {"agree": 0, "disagree": 0, "too_close_to_tell": 6}}}, "barrier_eV": {"count": 4, "mean": {"r²SCAN": 0.88, "PBEsol": 0.9, "RPBE": 0.91}, "r²SCAN's_range": [0.34, 1.42], "r²SCAN's_standard_error": 0.27, "methods'_agreement_beyond_0.05_eV": {"on_each_member's_sign": {"agree": 4, "disagree": 0}, "on_each_pair's_order": {"agree": 5, "disagree": 1}}}, "activation_over_the_host's_own_atom_eV": {"count": 4, "mean": {"r²SCAN": 0.1, "PBEsol": 0.07, "RPBE": 0.08}, "r²SCAN's_range": [-0.06, 0.28], "r²SCAN's_standard_error": 0.07, "methods'_agreement_beyond_0.05_eV": {"on_each_member's_sign": {"agree": 2, "disagree": 0, "too_close_to_tell": 2}, "on_each_pair's_order": {"agree": 5, "disagree": 0, "too_close_to_tell": 1}}}}}, "hops": [{"hop": 1, "cell": 1, "between_sites_of": "Ta", "barrier_eV": {"r²SCAN": 1.27, "PBEsol": 1.43, "RPBE": 1.28}, "end_over_start_eV": {"r²SCAN": 0.43, "PBEsol": 0.58, "RPBE": 0.5}, "substitution_energy_eV": {"r²SCAN": 0.1, "PBEsol": 0.1, "RPBE": 0.09}, "binding_to_the_vacancy_eV": {"r²SCAN": -0.13, "PBEsol": -0.11, "RPBE": -0.13}, "activation_over_the_host's_own_atom_eV": {"r²SCAN": 0.06, "PBEsol": 0.04, "RPBE": 0.06}, "barrier_of_the_host's_own_atom_eV": {"r²SCAN": 1.34, "PBEsol": 1.49, "RPBE": 1.34}, "vacancy's_formation_energy_with_no_guest_eV": {"PBEsol": 1.95, "RPBE": 0.97}, "log10_of_the_hop's_rate_per_s": {"100 °C": {"r²SCAN": -4.2, "PBEsol": -6.4, "RPBE": -4.4, "spread": 2.2}, "400 °C": {"r²SCAN": 3.7, "PBEsol": 2.5, "RPBE": 3.6, "spread": 1.2}}, "in_r²SCAN": {"with_no_vacancy": {"distance_from_the_site_Å": 0.0, "neighbours": {"N": {"count": 6, "shortest_Å": 2.01, "mean_Å": 2.16}, "Ta": {"count": 10, "shortest_Å": 2.87, "mean_Å": 3.3}}, "charge_e": 2.11, "volume_Å³": 11.0, "moment_μB": 0.0}, "at_the_start": {"neighbours": {"N": {"count": 6, "shortest_Å": 1.97, "mean_Å": 2.16}, "Ta": {"count": 10, "shortest_Å": 2.95, "mean_Å": 3.41}}, "charge_e": 2.32, "volume_Å³": 10.9, "moment_μB": 0.0, "atoms_near": "N -1.35 1.27 -0.67; N -0.15 -1.11 1.69; N 0.23 1.44 1.59; N 1.54 1.25 -0.87; N -1.08 -1.90 -0.63; N 1.69 -1.49 -0.75; Ta 0.40 -2.88 0.54; N -0.20 -0.37 -3.00; Ta 0.03 2.87 -1.30; Ta 2.02 2.30 0.96; Ta 0.76 0.17 3.12; Ta 1.39 1.10 -3.03; Ta 3.45 -0.01 -0.70; Ta -1.79 1.13 -2.84"}, "at_the_top": {"neighbours": {"N": {"count": 6, "shortest_Å": 1.93, "mean_Å": 2.23}, "Ta": {"count": 9, "shortest_Å": 3.12, "mean_Å": 3.41}}, "charge_e": 2.31, "volume_Å³": 11.6, "moment_μB": 0.0}, "moving_most_across_the_top": "the guest", "at_the_end": {"neighbours": {"N": {"count": 5, "shortest_Å": 1.95, "mean_Å": 2.08}, "Ta": {"count": 9, "shortest_Å": 2.98, "mean_Å": 3.34}}, "charge_e": 2.3, "volume_Å³": 11.2, "moment_μB": 0.0}, "jump_Å": 1.84, "neighbours_left_behind": 9, "other_atoms_that_moved_over_1_Å": [], "band": [[0.0, 0.0], [0.1, 0.18], [0.4, 0.74], [0.8, 1.34], [1.2, 0.79], [1.3, 0.65], [1.6, 0.67], [1.8, 0.53]], "moved_with_spin": false, "rise_in_the_cell's_pressure_from_start_to_top_GPa": 0.37, "estimated_change_at_a_relaxed_volume_eV": {"barrier": 0.0}}}, {"hop": 2, "cell": 1, "between_sites_of": "Ta", "barrier_eV": {"r²SCAN": 0.34, "PBEsol": 0.28, "RPBE": 0.45}, "end_over_start_eV": {"r²SCAN": -1.63, "PBEsol": -1.62, "RPBE": -1.39}, "substitution_energy_eV": {"r²SCAN": -0.24, "PBEsol": -0.14, "RPBE": -0.19}, "binding_to_the_vacancy_eV": {"r²SCAN": -0.17, "PBEsol": -0.14, "RPBE": -0.16}, "activation_over_the_host's_own_atom_eV": {"r²SCAN": 0.28, "PBEsol": 0.19, "RPBE": 0.25}, "barrier_of_the_host's_own_atom_eV": {"r²SCAN": 0.24, "PBEsol": 0.23, "RPBE": 0.36}, "vacancy's_formation_energy_with_no_guest_eV": {"r²SCAN": 3.36, "PBEsol": 3.97, "RPBE": 2.84}, "log10_of_the_hop's_rate_per_s": {"100 °C": {"r²SCAN": 8.3, "PBEsol": 9.1, "RPBE": 6.8, "spread": 2.3}, "400 °C": {"r²SCAN": 10.6, "PBEsol": 11.0, "RPBE": 9.8, "spread": 1.2}}, "in_r²SCAN": {"with_no_vacancy": {"distance_from_the_site_Å": 0.0, "neighbours": {"N": {"count": 5, "shortest_Å": 2.18, "mean_Å": 2.27}, "Ta": {"count": 10, "shortest_Å": 2.7, "mean_Å": 3.25}}, "charge_e": 1.36, "volume_Å³": 14.2, "moment_μB": 0.0}, "at_the_start": {"neighbours": {"N": {"count": 5, "shortest_Å": 1.98, "mean_Å": 2.24}, "Ta": {"count": 10, "shortest_Å": 2.79, "mean_Å": 3.34}}, "charge_e": 1.64, "volume_Å³": 13.9, "moment_μB": 0.0, "atoms_near": "N 0.70 -1.84 -0.22; N 1.50 0.08 1.53; N -2.07 -0.86 0.38; N 1.45 1.77 -0.63; N -0.97 -0.17 -2.20; Ta 0.90 0.92 -2.47; Ta -2.52 1.14 0.52; Ta -2.09 -1.69 -1.47; Ta 2.27 2.02 1.25; Ta 2.12 -2.19 -1.30; N -0.41 2.56 -2.38; Ta 0.27 3.49 -0.51; N 2.02 -0.83 -2.79; Ta 0.91 -0.04 3.44; N -0.46 -1.42 3.24; Ta -2.18 1.71 -2.28"}, "at_the_top": {"neighbours": {"N": {"count": 4, "shortest_Å": 1.94, "mean_Å": 2.14}, "Ta": {"count": 6, "shortest_Å": 2.97, "mean_Å": 3.18}}, "charge_e": 1.73, "volume_Å³": 14.3, "moment_μB": 0.0}, "moving_most_across_the_top": "N, 2.4 Å from the guest", "at_the_end": {"neighbours": {"N": {"count": 5, "shortest_Å": 1.94, "mean_Å": 2.07}, "Ta": {"count": 7, "shortest_Å": 3.0, "mean_Å": 3.33}}, "charge_e": 2.33, "volume_Å³": 11.2, "moment_μB": 0.0}, "jump_Å": 2.82, "neighbours_left_behind": 10, "other_atoms_that_moved_over_1_Å": [], "band": [[0.0, 0.0], [0.3, 0.23], [0.7, 0.3], [1.2, -0.3], [1.6, -0.71], [1.7, -0.9], [1.7, -0.91], [2.2, -0.56], [2.9, -1.84], [2.9, -1.64], [2.8, -1.69]], "band's_warnings": ["neb_end_point"], "moved_with_spin": false, "rise_in_the_cell's_pressure_from_start_to_top_GPa": -1.12, "estimated_change_at_a_relaxed_volume_eV": {"barrier": 0.01}}}, {"hop": 3, "cell": 3, "between_sites_of": "Ta", "barrier_eV": {"r²SCAN": 0.5, "PBEsol": 0.52, "RPBE": 0.62}, "end_over_start_eV": {"r²SCAN": -0.52, "PBEsol": -0.43, "RPBE": -0.32}, "substitution_energy_eV": {"r²SCAN": 0.12, "PBEsol": 0.1, "RPBE": 0.09}, "binding_to_the_vacancy_eV": {"r²SCAN": -0.13, "PBEsol": -0.14, "RPBE": -0.14}, "activation_over_the_host's_own_atom_eV": {"r²SCAN": -0.06, "PBEsol": -0.02, "RPBE": -0.04}, "barrier_of_the_host's_own_atom_eV": {"r²SCAN": 0.69, "PBEsol": 0.67, "RPBE": 0.8}, "vacancy's_formation_energy_with_no_guest_eV": {"r²SCAN": 1.88, "PBEsol": 2.37, "RPBE": 1.44}, "log10_of_the_hop's_rate_per_s": {"100 °C": {"r²SCAN": 6.1, "PBEsol": 5.9, "RPBE": 4.5, "spread": 1.6}, "400 °C": {"r²SCAN": 9.4, "PBEsol": 9.3, "RPBE": 8.5, "spread": 0.9}}, "in_r²SCAN": {"with_no_vacancy": {"distance_from_the_site_Å": 0.0, "neighbours": {"N": {"count": 5, "shortest_Å": 2.01, "mean_Å": 2.13}, "Ta": {"count": 9, "shortest_Å": 2.77, "mean_Å": 3.21}}, "charge_e": 1.82, "volume_Å³": 12.0, "moment_μB": 0.0}, "at_the_start": {"neighbours": {"N": {"count": 5, "shortest_Å": 1.96, "mean_Å": 2.1}, "Ta": {"count": 8, "shortest_Å": 2.87, "mean_Å": 3.27}}, "charge_e": 2.1, "volume_Å³": 11.7, "moment_μB": 0.0, "atoms_near": "N 1.13 0.03 -1.60; N -0.06 1.49 1.35; N 1.19 -0.75 1.48; N -0.88 -2.00 0.01; N -1.09 1.53 -1.32; Ta -2.59 -1.03 0.66; Ta 0.34 -2.51 1.57; Ta 0.52 0.30 3.00; Ta 0.06 1.00 -2.97; Ta -2.79 1.48 -0.24; N 2.64 2.10 0.33; N -2.84 0.84 1.84; Ta 1.99 -1.52 -2.48"}, "at_the_top": {"neighbours": {"N": {"count": 6, "shortest_Å": 1.94, "mean_Å": 2.24}, "Ta": {"count": 8, "shortest_Å": 2.99, "mean_Å": 3.33}}, "charge_e": 2.2, "volume_Å³": 12.0, "moment_μB": 0.2, "cell's_moment_μB": 0.0, "atoms_near": "N 0.66 -0.07 -1.82; N 0.69 -0.98 1.55; N -0.77 1.24 1.33; N 1.76 1.70 0.27; N -1.70 1.30 -1.35; N -1.44 -2.15 -0.04; Ta -0.18 0.08 2.98; Ta -0.28 -2.70 1.51; N 2.57 -1.64 -0.98; Ta -0.62 0.81 -3.04; Ta 0.58 2.71 1.78; Ta 1.37 -1.76 -2.58; Ta -3.12 -1.27 0.60"}, "moving_most_across_the_top": "the guest", "at_the_end": {"neighbours": {"N": {"count": 5, "shortest_Å": 1.9, "mean_Å": 2.04}, "Ta": {"count": 8, "shortest_Å": 3.05, "mean_Å": 3.37}}, "charge_e": 2.42, "volume_Å³": 10.8, "moment_μB": 0.0}, "jump_Å": 1.83, "neighbours_left_behind": 5, "other_atoms_that_moved_over_1_Å": [], "band": [[0.0, 0.0], [0.3, 0.23], [0.7, 0.56], [1.2, 0.14], [1.4, -0.12], [1.7, -0.42], [1.8, -0.51]], "moved_with_spin": false, "rise_in_the_cell's_pressure_from_start_to_top_GPa": -0.67, "estimated_change_at_a_relaxed_volume_eV": {"barrier": -0.01}}}, {"hop": 4, "cell": 3, "between_sites_of": "Ta", "barrier_eV": {"r²SCAN": 1.42, "PBEsol": 1.36, "RPBE": 1.28}, "end_over_start_eV": {"r²SCAN": -0.73, "PBEsol": -0.83, "RPBE": -0.7}, "substitution_energy_eV": {"r²SCAN": -0.13, "PBEsol": -0.09, "RPBE": -0.12}, "binding_to_the_vacancy_eV": {"r²SCAN": -0.08, "PBEsol": -0.1, "RPBE": -0.07}, "activation_over_the_host's_own_atom_eV": {"r²SCAN": 0.11, "PBEsol": 0.06, "RPBE": 0.07}, "barrier_of_the_host's_own_atom_eV": {"r²SCAN": 1.38, "PBEsol": 1.4, "RPBE": 1.28}, "vacancy's_formation_energy_with_no_guest_eV": {"r²SCAN": 1.38, "PBEsol": 1.85, "RPBE": 1.02}, "log10_of_the_hop's_rate_per_s": {"100 °C": {"r²SCAN": -6.3, "PBEsol": -5.4, "RPBE": -4.4, "spread": 1.9}, "400 °C": {"r²SCAN": 2.5, "PBEsol": 3.0, "RPBE": 3.5, "spread": 1.0}}, "in_r²SCAN": {"with_no_vacancy": {"distance_from_the_site_Å": 0.1, "neighbours": {"N": {"count": 6, "shortest_Å": 2.12, "mean_Å": 2.25}, "Ta": {"count": 9, "shortest_Å": 2.87, "mean_Å": 3.16}}, "charge_e": 1.73, "volume_Å³": 12.5, "moment_μB": 0.0}, "at_the_start": {"neighbours": {"N": {"count": 6, "shortest_Å": 2.08, "mean_Å": 2.22}, "Ta": {"count": 7, "shortest_Å": 2.88, "mean_Å": 3.08}}, "charge_e": 1.91, "volume_Å³": 12.0, "moment_μB": 0.0}, "at_the_top": {"neighbours": {"N": {"count": 6, "shortest_Å": 2.02, "mean_Å": 2.25}, "Ta": {"count": 6, "shortest_Å": 2.71, "mean_Å": 3.06}}, "charge_e": 1.98, "volume_Å³": 11.7, "moment_μB": 0.0, "atoms_near": "N -0.60 -1.79 -0.72; N 1.27 1.09 1.16; N 0.09 0.74 -1.98; N -0.93 -0.54 1.86; N 2.11 -0.72 -0.92; Ta -2.42 -1.18 0.36; Ta 2.11 1.36 -1.15; Ta 0.66 -1.35 -2.33; N -2.53 1.15 -0.20; Ta -2.08 0.74 -2.28; N 0.95 3.02 -0.54; Ta 0.46 1.14 3.13; N -1.34 1.94 2.55; N 1.31 -2.60 1.99; Ta 3.04 0.30 1.90"}, "moving_most_across_the_top": "the guest", "at_the_end": {"neighbours": {"N": {"count": 5, "shortest_Å": 1.99, "mean_Å": 2.05}, "Ta": {"count": 9, "shortest_Å": 2.96, "mean_Å": 3.28}}, "charge_e": 2.22, "volume_Å³": 10.8, "moment_μB": 0.0}, "jump_Å": 2.49, "neighbours_left_behind": 8, "other_atoms_that_moved_over_1_Å": [], "band": [[0.0, 0.0], [0.4, 0.23], [0.9, 0.75], [1.4, 1.47], [1.7], [2.1, 0.55], [2.4, -0.51], [2.5, -0.67]], "moved_with_spin": false, "rise_in_the_cell's_pressure_from_start_to_top_GPa": 0.46, "estimated_change_at_a_relaxed_volume_eV": {"barrier": 0.0}}}], "run_times": ["r²SCAN relaxations and elastic bands in our DFT code, for a hop into a vacancy, 4 runs (116 atoms): 47 to 61 s each on one H200.", "searches for lower electronic states, and single points in r²SCAN, PBEsol and RPBE, in our DFT code, 5 runs (116 to 117 atoms): 42 to 170 s each on one H200.", "a search for paths on the learned potential PET-MAD-S 1.6, 4 runs (116 atoms): 366 to 469 s each on 4 vCPUs (AMD EPYC).", "r²SCAN relaxations and elastic bands in our DFT code, for a hop into a vacancy, 4 runs (116 atoms): 557 to 1,264 s each on 16 vCPUs (AMD EPYC, AMD EPYC 9755, Intel Xeon, Intel Xeon 6975P-C).", "searches for lower electronic states, and single points in r²SCAN, PBEsol and RPBE, in our DFT code, 7 runs (116 to 117 atoms): 1,153 to 8,480 s each on 16 vCPUs (AMD EPYC, AMD EPYC 9755, AMD EPYC 9R45, Intel Xeon, Intel Xeon 6975P-C).", "r²SCAN relaxations in our DFT code, of a guest on the host's site, 4 runs (117 atoms): 185 to 202 s each on 8 vCPUs (AMD EPYC, Intel Xeon).", "searches for lower electronic states, and single points in r²SCAN, PBEsol and RPBE, in our DFT code, 3 runs (116 to 117 atoms): 46 to 119 s each on one H100.", "r²SCAN relaxation of an element's crystal in our DFT code, 2 runs (1 atoms): 9 to 11 s each on 8 vCPUs (AMD EPYC).", "PBEsol relaxation of an element's crystal in our DFT code, 2 runs (1 atoms): 7 to 8 s each on 8 vCPUs (AMD EPYC).", "RPBE relaxation of an element's crystal in our DFT code, 2 runs (1 atoms): 6 to 9 s each on 8 vCPUs (AMD EPYC)."]}